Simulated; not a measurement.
{"material": "amorphous Al₆₄Sr₂₇Si₉ oxide", "nominal_atomic_percent": {"Al": 26.56, "O": 58.51, "Si": 3.73, "Sr": 11.2}, "how_its_cells_were_made": "The learned potential PET-MAD-S 1.6 cooled 6 melts of about 98 atoms (starting temperature 3200 to 4000 K) at 71 to 87 K/ps, with its pressure corrected to DFT's, to 45% of their starting temperature, and then to 300 K in a few ps. VASP, in r²SCAN+rVV10 without spin, then relaxed each glass's atoms and volume at 0 K. Springs kept the hot anions from pairing. So fast a quench leaves more disorder than a real glass has, and the composition may really crystallise or unmix.", "cell": "Number 1 of 6. One cell's values scatter about the glass's.", "atoms_in_the_cell": {"Al": 26, "O": 58, "Si": 4, "Sr": 11}, "structure": {"method": "A learned potential's quench, last relaxed in r²SCAN+rVV10 by our DFT code.", "cubic_cell_side_angstrom": 10.998, "positions_angstrom": {"Al": [[4.37, 8.26, 6.02], [0.5, 4.33, 2.52], [6.58, 8.18, 9.05], [7.75, 1.17, 4.52], [5.85, 5.2, 7.87], [1.72, 8.65, 4.23], [9.84, 1.72, 2.6], [3.29, 3.13, 8.25], [9.21, 4.82, 1.46], [0.31, 7.51, 7.17], [4.6, 4.9, 1.22], [1.11, 10.47, 8.39], [1.82, 0.89, 3.16], [7.1, 8.86, 4.63], [3.62, 8.88, 8.87], [5.57, 3.5, 3.72], [6.74, 6.26, 2.88], [7.04, 5.73, 10.75], [2.65, 10.36, 5.83], [8.17, 7.47, 7.01], [10.77, 7.31, 0.81], [5.69, 2.98, 9.87], [3.1, 6.21, 7.67], [6.87, 1.38, 1.65], [9.64, 8.74, 9.33], [3.11, 2.71, 1.29]], "O": [[1.94, 7.44, 3.01], [9.49, 10.07, 10.42], [8.41, 5.85, 2.62], [0.07, 9.0, 8.22], [2.61, 2.64, 6.74], [6.16, 4.74, 9.56], [10.83, 5.64, 1.4], [0.67, 4.89, 4.13], [7.31, 1.65, 6.16], [6.38, 2.32, 0.3], [0.78, 8.02, 5.55], [4.38, 3.63, 2.42], [8.51, 4.82, 10.89], [4.47, 3.15, 5.03], [0.45, 0.9, 9.24], [3.9, 0.62, 5.51], [5.89, 9.03, 5.89], [1.38, 0.04, 6.79], [7.33, 10.52, 4.15], [4.06, 4.72, 7.94], [6.11, 10.85, 1.39], [1.91, 3.91, 1.67], [3.39, 9.13, 1.48], [3.55, 6.31, 1.38], [6.58, 6.84, 7.76], [3.38, 8.94, 4.76], [10.26, 8.46, 1.98], [3.62, 7.17, 9.04], [2.41, 9.97, 9.52], [1.5, 7.65, 0.45], [6.89, 4.19, 6.92], [4.06, 3.79, 10.95], [1.65, 10.42, 4.13], [3.86, 6.63, 6.17], [6.55, 8.0, 3.18], [6.16, 5.62, 1.27], [2.19, 1.71, 0.01], [10.07, 7.27, 10.2], [0.38, 0.99, 2.23], [10.74, 3.04, 10.53], [3.29, 1.11, 2.2], [9.24, 2.98, 7.54], [9.95, 3.45, 2.29], [9.43, 1.56, 4.3], [9.72, 6.71, 7.27], [7.0, 2.19, 8.68], [6.67, 2.12, 3.34], [8.6, 1.06, 1.57], [1.36, 6.23, 7.83], [8.13, 8.75, 8.29], [5.32, 9.41, 9.17], [7.06, 7.46, 10.53], [4.46, 2.03, 8.93], [2.01, 2.14, 4.37], [8.33, 7.89, 5.35], [1.75, 3.39, 9.04], [5.9, 5.19, 3.94], [3.51, 9.35, 7.16]], "Si": [[7.65, 2.81, 7.29], [2.69, 7.7, 1.57], [1.03, 2.25, 10.0], [3.29, 2.14, 5.38]], "Sr": [[2.06, 5.4, 10.52], [8.92, 1.48, 10.1], [4.79, 10.28, 3.23], [4.22, 0.11, 10.94], [5.65, 0.23, 7.35], [0.09, 2.15, 6.08], [8.01, 9.3, 1.35], [10.13, 6.82, 4.05], [3.04, 5.31, 4.16], [0.69, 10.24, 0.59], [10.04, 4.91, 8.94]]}}, "density": {"method": "The volume that VASP's r²SCAN+rVV10 gave after the learned potential's quench.", "known_error": "It was 4% from the measured density (root mean square) in 45 oxide glasses and dense films.", "g_per_cm3": 3.38}, "thermal_conductivity": {"method": "Calculated by the harmonic theory of Allen and Feldman, in r²SCAN+rVV10 without spin, by our plane-wave PAW DFT code. That relaxed the cell's atoms again at its volume, to 0.003 eV/Å, and found its force constants by perturbation theory, at 500 eV and Γ. They were interpolated to 4×4×4 wavevectors, with the long-ranged forces of the Born charges. A mode's diffusivity sums its couplings to the others by the heat flux, and we gave that sum's delta function a Gaussian's standard deviation of 1.3 meV, which is four spacings of the lower half of the modes. The modes have Bose–Einstein statistics, and the structure is frozen at every temperature. Anharmonicity, the long free paths of sound waves, any electrons' heat and a film's interfaces are left out.", "known_error": "It usually reads low, and it failed its check on films. For about 55 bulk oxide glasses at room temperature, it gave a median 0.8 of the measured value, and 0.65 to 1.1 for eight in ten. About a quarter of those were measured as diffusivities, which we multiplied by our own heat capacities. For 19 oxide and nitride films the median was 0.8 too, but that range was 0.5 to 1.6, and it predicted the changes between one laboratory's films no better than assuming none. In–Zn and In–Ga–Zn oxides read 0.45 to 0.75, and no oxide of Hf or Zr could be checked. Other temperatures are nearly unchecked, and the cold values can be much lower still, as Si₃N₄'s was at 100 K.", "at_300_k_w_per_m_k": 0.885, "along_x_y_and_z_at_300_k_w_per_m_k": [0.93, 0.868, 0.857], "by_temperature_w_per_m_k": {"100 K": 0.427, "150 K": 0.607, "200 K": 0.733, "250 K": 0.821, "300 K": 0.885, "400 K": 0.967, "500 K": 1.01, "600 K": 1.04}}, "dielectric_response": {"method": "Perturbation theory in r²SCAN+rVV10 by our DFT code, on a shifted 2×2×2 mesh, with the ions' part from the harmonic modes at Γ. One soft mode can dominate that part in a cell.", "known_error": "These weren't themselves checked against measurements. In 356 oxide cells both constants were a median 2% above those of a method in VASP, whose static constant erred by about 25% against measured oxides. That one was 1.6 to 1.8 times too high for five of nine films with much La or Zr, and only 0.4 to 0.6 of the four highest measured constants, those of Nb₂O₅, SrTa₂O₆, LaLuO₃ and a bismuth borate.", "electronic_dielectric_constant": 2.73, "static_dielectric_constant": 8.54, "mean_born_charges_e": {"Al": 2.58, "O": -1.82, "Si": 2.96, "Sr": 2.43}}, "run_times": ["r²SCAN+rVV10 relaxation, perturbation theory with a field and Allen–Feldman sums in our DFT code (99 atoms): 412 s on 16 vCPUs (AMD EPYC)."]}